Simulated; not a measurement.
{"formula": "Er2Mg2Ru", "space_group": "I4/mmm", "property": "surface energy and work function", "of": {"face": "(0 0 1)", "terminations": ["Mg, with Mg at 1.93 Å beneath it as cut", "Er, with Ru at 1.61 Å beneath it as cut"]}, "method": {"name": "r²SCAN on a slab", "program": "our DFT code", "known_error": "In our r²SCAN tests, work functions were 0.2 eV too low on average and up to 0.7 (37 faces of 16 crystals), and five elements' mean surface energies within 21% of measurement; compounds' are untested."}, "notes": ["The surface stress is rough: in our test on one face of a metal, it went from 0.8 to 1.9 N/m with the mesh and the thickness.", "The cut breaks 35.0 Er–Mg (3.44 Å) bonds per nm², for the two new faces together.", "The slab's two sides differ, so its energy and stress are their means, and any pair of numbers is in the order of the terminations.", "The slab is bare and stoichiometric. A learned potential (PET-OMat) chose its cut and starting positions, from which r²SCAN relaxed it, with its middle held. A reconstruction may have been missed, and no other thickness was tried.", "The remaining notes are on the crystal's structure and ground state.", "Er is calculated as trivalent, with its 4f electrons held in the core, so their moment and levels are left out. Its PAW file is pslibrary's, regenerated with an added f projector that was set by agreement with VASP."], "structure": {"cell": {"a": 3.38, "c": 20.193}, "sites": [["Er", "4e", 0, 0, 0.4201], ["Mg", "4e", 0, 0, 0.2021], ["Ru", "2a", 0, 0, 0]], "relaxed_in": "r²SCAN", "starting_structure": "a calculated one from the Materials Project", "slab": {"atoms": 10, "thickness_A": 20.2, "surface_cell": {"a": 3.38, "b": 3.38, "gamma": 90.0}}}, "values": {"mean_surface_energy_J_per_m2": 0.81, "work_function_eV": [3.4, 3.02], "mean_tensile_surface_stress_averaged_over_directions_N_per_m": 0.8, "outer_atoms_move_out_from_slab_middle_A": [{"Mg": -0.02}, {"Er": -0.04}]}, "ground_state": {"method": "r²SCAN", "program": "our DFT code", "energy_above_hull_meV_per_atom": 0, "magnetic_order_without_4f_moments": "none"}, "notes_on_the_results": {"notes": ["Another cut of this face gives 0.81 J/m²."]}, "run_times": {"this_property": ["The learned potential PET-OMat, first guess at the structure, which DFT may not use (5 atoms): 10 s on 4 vCPUs (AMD EPYC).", "The learned potential PET-OMat, screening and relaxations of candidate slabs, 3 runs (at most 112 atoms): from 32 s (1 face) to 2.7 min (14 faces) on 16 vCPUs, summing to 3.8 min.", "Our DFT code, r²SCAN relaxation in a fixed cell, 6 runs (cell with vacuum): from 10 s (10 atoms, 121 k-points, 4 steps) to 3.7 min (50 atoms, 24 k-points, 6 steps) on 16 vCPUs, summing to 10 min.", "Our DFT code, r²SCAN single point, 5 runs: from 30 s (10 atoms, 256 k-points, cell with vacuum) to 95 s (5 atoms, 1,920 k-points) on 4 vCPUs (Intel Xeon), summing to 5.0 min.", "Our DFT code, r²SCAN single point, 6 runs: from 24 s (10 atoms, 880 k-points) to 4.2 min (50 atoms, 40 k-points, cell with vacuum) on 16 vCPUs, summing to 11 min.", "Together these used 7.0 vCPU-hours.", "These runs were for 6 cuts of its faces together."]}}